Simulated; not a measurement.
{"material": "amorphous SiO₂/largely crystalline HfO₂ with an oxide layer of 75% La and 25% Nb", "family": "dipole layers between amorphous silica and largely crystalline hafnia", "design": {"dopant": "Nb", "codopant": "La", "share": 75}, "added_cations_1e14_per_cm2": {"La": 5.44, "Nb": 1.81}, "method": "Learned potentials made this structure. NEP89 quenched the two films, and PET-MAD relaxed them, and then, with every mass set to 25 u, melted the middle of the stack at 5000 K, held it at 3200 K for 4.5 ps, cooled it to 1400 K in 9 ps and then to 100 K, and relaxed it. r²SCAN at 500 eV (PAW, Γ point, dipole correction) then relaxed it for up to 12 steps, towards 0.12 eV/Å. Atoms tagged 0 stayed where the potentials put them, and those tagged 2 moved as one body. The undoped stacks' and crystalline oxides' values were calculated beforehand in the DFT code, with the same PAW files. A threshold shift is the vacuum step of a blank, which is the same stack with a layer of HfO₂, less this stack's.", "check_against_measurements": "This method missed its check: for six elements, differences between mean shifts were 0.32 V off, where 0.25 was allowed and predicting no change gives 0.44. That supports a large change's direction, and not its size. The other quantities are unchecked. No measured shift was compared for Nb.", "limits": "There is no silicon channel, gate metal or fixed charge, and the layer was put at the interface by hand. The potentials have no explicit long-range electrostatics. PET-MAD's energies favour large dipoles more than r²SCAN's do, so it probably exaggerates differences between layers. The slab's free faces can set its gap. The melt's height is fixed by an assumed volume for each oxide, which the added thickness mostly repeats.", "note": "This is one small glass. Its step scatters from glass to glass by 0.6 to 1.2 V, depending on the layer, so only the mean of many is a prediction. A state's shares are as the DFT code divides it among the atoms, and another division would give other shares.", "zero_of_the_shifts": "The blank only adds HfO₂ to HfO₂, which should shift nothing, yet its vacuum step lies 0.26 ± 0.05 V from that of the stack with no layer, for an unknown cause. So the zero of these shifts is unsure by about that much, and those from the blank were mostly more negative than the measured ones.", "threshold_shift_of_all_cells_V": {"mean": -0.548, "standard_error": 0.065, "cells": 128, "mean_from_the_stack_with_no_layer": -0.283}, "r2SCAN": {"vacuum_step_hafnia_less_silica_eV": -0.829, "slab_gap_eV": 3.533, "highest_filled_state_shares": {"Si": 0.01, "O": 0.95, "Hf": 0.02, "Nb": 0.01, "La": 0.01}, "lowest_empty_state_shares": {"Si": 0.01, "O": 0.34, "Hf": 0.01, "Nb": 0.59, "La": 0.05}, "threshold_shift_V": -0.711, "largest_force_left_eV_per_angstrom": 0.093, "dopants": {"La": {"effective_coordination_number": 5.0, "oxygen_bond_angstrom": 2.422, "share_of_its_oxygens_on_Si": 0.59, "share_of_its_oxygens_on_Hf": 0.33}, "Nb": {"effective_coordination_number": 4.87, "oxygen_bond_angstrom": 1.936, "share_of_its_oxygens_on_Si": 0.4, "share_of_its_oxygens_on_Hf": 0.4}}, "Si_O_Si_bridges": 39, "oxygens_on_one_Si": 18, "O_O_bonds": 0}, "structure_from_the_learned_potentials": {"cell_angstrom": [10.5, 10.5, 30.0], "elements": "Si O Si O O O O Si Si Si O Si Si O O O O O Si O O O Si Si O O Si O O Si Si O Si O O O O O Si O O Si O O O O O Si Si O O O O Si Si O O O O O O Si Si O O O O Si O Si O O O Hf Hf O Hf Hf O Hf Hf O O O O O O O O O Hf Hf Hf O O O O O O O Hf Hf Hf Hf O O O O Hf O O O Hf O O Hf O O O O O Hf O O O O O Hf O O O O Hf O Hf Hf Hf Hf O O O O O Hf Nb O O O O Nb La O O O La O O La O O La La O La O O", "tags": "1111100100001101100111010101011000010011100001010010110000011100101110112221112112112111112221111212111212121111121222121121221211121111121112211111111111111111111111", "positions_angstrom": [[6.026, 6.142, 9.491], [7.828, 9.014, 11.831], [1.448, 2.549, 10.359], [10.12, 10.056, 14.906], [4.142, 0.151, 11.255], [4.228, 0.771, 6.069], [3.615, 0.023, 8.424], [7.335, 3.582, 12.051], [8.544, 1.323, 6.185], [1.654, 8.799, 6.69], [7.317, 7.693, 6.167], [6.32, 3.353, 6.222], [0.522, 6.832, 10.08], [7.086, 3.14, 10.476], [10.498, 6.438, 8.611], [6.926, 6.682, 16.59], [4.981, 2.294, 12.499], [3.289, 8.769, 6.52], [4.272, 9.977, 7.039], [6.57, 6.718, 10.871], [10.298, 9.82, 12.43], [0.638, 6.064, 16.56], [1.027, 1.058, 5.901], [5.946, 3.102, 9.288], [3.034, 5.487, 8.086], [4.698, 2.235, 9.796], [7.544, 6.204, 6.809], [2.08, 7.245, 9.909], [8.376, 9.32, 8.05], [4.151, 1.731, 11.238], [10.315, 4.378, 11.915], [3.107, 3.1, 7.196], [0.102, 6.146, 7.031], [7.594, 2.522, 5.637], [7.888, 10.376, 5.77], [7.098, 0.388, 9.648], [9.104, 5.886, 6.502], [1.35, 9.315, 8.231], [0.721, 9.798, 13.728], [9.595, 10.366, 10.109], [3.489, 5.293, 10.912], [2.081, 4.222, 7.731], [1.308, 1.248, 7.506], [0.946, 4.78, 6.723], [2.177, 1.953, 5.123], [0.087, 2.905, 11.168], [8.712, 1.345, 7.83], [2.76, 1.092, 14.646], [7.343, 9.203, 6.77], [6.665, 4.953, 6.229], [4.134, 6.479, 13.951], [1.139, 9.95, 5.642], [1.458, 0.79, 13.642], [3.291, 6.176, 9.598], [8.544, 0.18, 8.954], [5.803, 9.532, 7.161], [6.145, 2.661, 7.7], [0.892, 7.412, 6.381], [7.179, 6.339, 8.388], [10.025, 7.881, 10.754], [1.483, 3.566, 9.108], [9.33, 9.246, 11.283], [2.012, 0.276, 8.618], [4.918, 3.121, 5.385], [2.713, 2.6, 11.406], [10.025, 1.533, 5.541], [1.587, 0.972, 9.98], [2.194, 6.427, 16.827], [5.51, 4.654, 9.223], [3.613, 2.255, 5.896], [4.667, 7.083, 9.247], [2.165, 0.487, 16.069], [2.107, 9.632, 23.028], [9.113, 7.961, 24.159], [0.374, 5.524, 22.55], [8.734, 4.567, 18.083], [9.136, 2.674, 21.99], [9.534, 10.297, 16.85], [9.122, 4.535, 23.056], [9.59, 2.696, 18.108], [5.755, 8.04, 20.512], [7.364, 6.716, 24.287], [2.176, 1.762, 20.087], [7.454, 1.12, 21.776], [5.611, 1.569, 23.733], [1.885, 8.687, 13.725], [7.202, 6.262, 20.546], [4.868, 8.441, 12.474], [0.281, 1.038, 18.023], [9.195, 9.882, 19.244], [3.854, 0.233, 23.566], [7.355, 0.233, 23.577], [5.61, 7.969, 24.152], [2.28, 9.894, 19.016], [3.863, 3.585, 21.434], [0.394, 3.638, 21.555], [0.506, 8.971, 17.187], [3.865, 9.155, 24.869], [3.172, 5.178, 16.87], [9.114, 1.565, 23.749], [0.544, 0.347, 19.878], [4.04, 0.48, 19.719], [10.436, 5.782, 18.401], [3.874, 5.528, 22.549], [3.63, 6.093, 20.579], [2.112, 1.569, 23.731], [7.395, 3.635, 21.525], [2.102, 7.062, 22.352], [7.079, 5.816, 18.376], [3.991, 1.016, 21.72], [9.317, 1.945, 20.024], [3.882, 8.879, 20.652], [2.096, 2.618, 21.973], [5.624, 4.542, 23.046], [1.989, 6.914, 18.463], [0.352, 0.231, 23.576], [5.604, 7.061, 22.346], [3.863, 6.714, 24.29], [5.827, 9.937, 19.288], [0.359, 9.151, 24.877], [7.495, 8.98, 20.896], [7.502, 0.434, 19.867], [7.353, 9.154, 24.877], [2.74, 7.774, 16.055], [2.123, 4.539, 23.047], [0.364, 6.71, 24.296], [4.247, 9.441, 17.285], [7.378, 5.525, 22.548], [0.561, 8.891, 20.673], [7.708, 1.568, 18.137], [3.898, 0.011, 14.251], [5.612, 9.634, 23.017], [5.901, 2.352, 17.676], [0.308, 6.263, 20.479], [6.08, 8.48, 16.935], [9.221, 7.995, 20.439], [5.648, 2.645, 21.931], [2.109, 7.964, 24.157], [4.03, 1.816, 18.132], [5.683, 7.339, 18.668], [0.365, 1.081, 21.792], [9.116, 7.058, 22.351], [9.107, 9.628, 23.031], [2.28, 7.676, 20.37], [3.846, 8.305, 13.996], [5.776, 4.253, 18.197], [5.523, 8.58, 14.977], [7.793, 2.312, 12.986], [7.658, 9.626, 16.714], [2.364, 9.469, 17.122], [6.105, 0.81, 13.998], [9.398, 1.921, 16.182], [5.984, 1.998, 15.77], [0.724, 3.914, 18.517], [9.945, 2.192, 14.04], [0.485, 4.162, 13.356], [0.477, 5.543, 11.054], [5.696, 9.304, 10.336], [8.897, 7.105, 18.686], [8.7, 4.565, 12.035], [3.626, 4.306, 13.067], [6.667, 6.844, 13.086], [3.033, 2.637, 14.626], [3.179, 4.05, 18.845], [5.761, 1.87, 19.987], [6.241, 4.587, 12.742]]}, "structure_after_r2SCAN": {"cell_angstrom": [10.5, 10.5, 30.0], "elements": "Si O Si O O O O Si Si Si O Si Si O O O O O Si O O O Si Si O O Si O O Si Si O Si O O O O O Si O O Si O O O O O Si Si O O O O Si Si O O O O O O Si Si O O O O Si O Si O O O Hf Hf O Hf Hf O Hf Hf O O O O O O O O O Hf Hf Hf O O O O O O O Hf Hf Hf Hf O O O O Hf O O O Hf O O Hf O O O O O Hf O O O O O Hf O O O O Hf O Hf Hf Hf Hf O O O O O Hf Nb O O O O Nb La O O O La O O La O O La La O La O O", "tags": "1111100100001101100111010101011000010011100001010010110000011100101110112221112112112111112221111212111212121111121222121121221211121111121112211111111111111111111111", "positions_angstrom": [[6.056, 6.183, 9.51], [8.345, 9.196, 12.223], [1.596, 2.603, 10.393], [10.703, 10.052, 14.803], [4.015, 0.145, 11.203], [4.228, 0.771, 6.069], [3.615, 0.023, 8.424], [7.593, 3.655, 11.869], [8.544, 1.323, 6.185], [1.654, 8.799, 6.69], [7.317, 7.693, 6.167], [6.32, 3.353, 6.222], [0.61, 6.901, 10.035], [7.252, 3.086, 10.355], [10.498, 6.438, 8.611], [7.771, 6.698, 16.465], [5.262, 2.198, 12.372], [3.289, 8.769, 6.52], [4.272, 9.977, 7.039], [6.6, 6.931, 10.812], [10.922, 9.964, 12.259], [1.575, 6.09, 16.47], [1.027, 1.058, 5.901], [6.02, 3.101, 9.283], [3.034, 5.487, 8.086], [4.8, 2.185, 9.766], [7.544, 6.204, 6.809], [2.156, 7.33, 9.804], [8.376, 9.32, 8.05], [4.254, 1.707, 11.22], [10.404, 4.519, 11.866], [3.107, 3.1, 7.196], [0.102, 6.146, 7.031], [7.594, 2.522, 5.637], [7.888, 10.376, 5.77], [7.117, 0.309, 9.704], [9.104, 5.886, 6.502], [1.35, 9.315, 8.231], [1.299, 9.913, 13.612], [9.652, 10.465, 10.099], [3.579, 5.411, 10.888], [2.081, 4.222, 7.731], [1.308, 1.248, 7.506], [0.946, 4.78, 6.723], [2.177, 1.953, 5.123], [0.301, 2.997, 11.287], [8.712, 1.345, 7.83], [3.33, 1.25, 14.622], [7.343, 9.203, 6.77], [6.665, 4.953, 6.229], [4.682, 6.665, 13.697], [1.139, 9.95, 5.642], [2.016, 0.913, 13.646], [3.331, 6.218, 9.546], [8.544, 0.18, 8.954], [5.803, 9.532, 7.161], [6.145, 2.661, 7.7], [0.892, 7.412, 6.381], [7.179, 6.339, 8.388], [10.167, 7.992, 10.72], [1.517, 3.595, 9.124], [9.688, 9.405, 11.358], [2.012, 0.276, 8.618], [4.918, 3.121, 5.385], [2.896, 2.683, 11.392], [10.025, 1.533, 5.541], [1.654, 1.034, 9.971], [3.099, 6.546, 16.766], [5.585, 4.66, 9.348], [3.613, 2.255, 5.896], [4.705, 7.093, 9.153], [2.871, 0.708, 16.103], [3.04, 9.642, 22.948], [10.046, 7.97, 24.078], [1.307, 5.534, 22.47], [9.672, 4.6, 17.984], [10.069, 2.69, 21.925], [10.333, 10.35, 16.798], [10.055, 4.544, 22.976], [10.533, 2.732, 18.062], [6.671, 8.025, 20.42], [8.296, 6.725, 24.206], [3.111, 1.804, 20.005], [8.382, 1.128, 21.701], [6.544, 1.578, 23.653], [2.486, 8.816, 13.628], [8.106, 6.258, 20.448], [5.501, 8.845, 12.517], [1.147, 1.041, 17.99], [10.114, 9.887, 19.213], [4.787, 0.243, 23.485], [8.288, 0.242, 23.497], [6.543, 7.979, 24.072], [3.152, 9.947, 18.98], [4.804, 3.606, 21.35], [1.327, 3.658, 21.483], [1.363, 9.038, 17.066], [4.798, 9.165, 24.788], [4.153, 5.356, 16.812], [10.046, 1.574, 23.669], [1.44, 0.368, 19.834], [4.966, 0.496, 19.637], [11.36, 5.806, 18.311], [4.806, 5.537, 22.469], [4.555, 6.118, 20.489], [3.045, 1.578, 23.651], [8.325, 3.645, 21.458], [3.035, 7.072, 22.272], [7.992, 5.822, 18.223], [4.917, 1.026, 21.641], [10.22, 1.985, 19.964], [4.8, 8.897, 20.567], [3.036, 2.634, 21.895], [6.557, 4.551, 22.966], [2.868, 7.02, 18.378], [1.285, 0.24, 23.496], [6.537, 7.071, 22.266], [4.796, 6.723, 24.209], [6.73, 9.932, 19.21], [1.292, 9.16, 24.797], [8.402, 8.977, 20.824], [8.404, 0.428, 19.798], [8.286, 9.163, 24.797], [3.554, 7.912, 15.954], [3.056, 4.548, 22.967], [1.297, 6.72, 24.215], [5.047, 9.482, 17.238], [8.311, 5.535, 22.468], [1.477, 8.909, 20.628], [8.658, 1.508, 18.041], [4.467, 0.129, 14.281], [6.545, 9.643, 22.936], [6.866, 2.276, 17.483], [1.231, 6.282, 20.391], [6.89, 8.481, 16.84], [10.136, 8.003, 20.354], [6.583, 2.649, 21.849], [3.042, 7.974, 24.077], [4.996, 1.82, 18.021], [6.585, 7.332, 18.572], [1.296, 1.119, 21.726], [10.049, 7.067, 22.27], [10.04, 9.638, 22.951], [3.198, 7.702, 20.301], [4.412, 8.458, 13.993], [6.764, 4.196, 17.979], [6.221, 8.582, 14.907], [8.181, 2.452, 12.801], [8.504, 9.56, 16.74], [3.169, 9.647, 17.078], [6.684, 0.693, 13.677], [10.293, 1.97, 16.147], [6.954, 1.795, 15.604], [1.671, 3.946, 18.424], [10.335, 2.253, 13.96], [0.27, 4.394, 13.413], [0.678, 5.646, 11.05], [5.533, 9.332, 10.216], [9.812, 7.117, 18.599], [8.816, 4.762, 11.632], [4.157, 4.41, 12.944], [7.175, 7.026, 12.993], [3.565, 2.804, 14.552], [4.148, 4.043, 18.704], [6.689, 1.865, 19.905], [6.513, 4.636, 12.599]]}, "run_times": ["melt and quench of 2 cells with the learned potential PET-MAD, 64 runs (166 atoms): 2,450 to 6,468 s each on 4 vCPUs (AMD EPYC, Intel Xeon).", "r²SCAN relaxation, 128 runs (166 atoms): 124 to 1,191 s each on 16 vCPUs (AMD EPYC, Intel Xeon).", "HSE06 single point, 4 runs (166 atoms): 526 to 824 s each on 16 vCPUs (AMD EPYC, Intel Xeon)."]}